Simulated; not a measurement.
{"material": "amorphous SiO₂/largely crystalline HfO₂ with an oxide layer of 75% Sc and 25% Nb", "family": "dipole layers between amorphous silica and largely crystalline hafnia", "design": {"dopant": "Sc", "codopant": "Nb", "share": 25}, "added_cations_1e14_per_cm2": {"Nb": 1.81, "Sc": 5.44}, "method": "Learned potentials made this structure. NEP89 quenched the two films, and PET-MAD relaxed them, and then, with every mass set to 25 u, melted the middle of the stack at 5000 K, held it at 3200 K for 4.5 ps, cooled it to 1400 K in 9 ps and then to 100 K, and relaxed it. r²SCAN at 500 eV (PAW, Γ point, dipole correction) then relaxed it for up to 12 steps, towards 0.12 eV/Å. Atoms tagged 0 stayed where the potentials put them, and those tagged 2 moved as one body. The undoped stacks' and crystalline oxides' values were calculated beforehand in the DFT code, with the same PAW files. A threshold shift is the vacuum step of a blank, which is the same stack with a layer of HfO₂, less this stack's.", "check_against_measurements": "This method missed its check: for six elements, differences between mean shifts were 0.32 V off, where 0.25 was allowed and predicting no change gives 0.44. That supports a large change's direction, and not its size. The other quantities are unchecked. No measured shift was compared for Nb. Measured with Sc alone, in other stacks: −0.05 V for a whole film of its oxide, with fixed charge taken out (Adachi et al., ECS Transactions 11(4), 157, 2007).", "limits": "There is no silicon channel, gate metal or fixed charge, and the layer was put at the interface by hand. The potentials have no explicit long-range electrostatics. PET-MAD's energies favour large dipoles more than r²SCAN's do, so it probably exaggerates differences between layers. The slab's free faces can set its gap. The melt's height is fixed by an assumed volume for each oxide, which the added thickness mostly repeats.", "note": "This is one small glass. Its step scatters from glass to glass by 0.6 to 1.2 V, depending on the layer, so only the mean of many is a prediction. A state's shares are as the DFT code divides it among the atoms, and another division would give other shares.", "zero_of_the_shifts": "The blank only adds HfO₂ to HfO₂, which should shift nothing, yet its vacuum step lies 0.26 ± 0.05 V from that of the stack with no layer, for an unknown cause. So the zero of these shifts is unsure by about that much, and those from the blank were mostly more negative than the measured ones. This layer's mean shift is negative from the blank and positive from the stack with no layer, so the calculation doesn't show which way it moves a threshold.", "threshold_shift_of_all_cells_V": {"mean": -0.209, "standard_error": 0.058, "cells": 128, "mean_from_the_stack_with_no_layer": 0.055}, "r2SCAN": {"vacuum_step_hafnia_less_silica_eV": -0.949, "slab_gap_eV": 3.188, "highest_filled_state_shares": {"O": 0.95, "Si": 0.0, "Hf": 0.05, "Sc": 0.0, "Nb": 0.0}, "lowest_empty_state_shares": {"O": 0.31, "Si": 0.01, "Hf": 0.01, "Sc": 0.07, "Nb": 0.6}, "threshold_shift_V": -0.346, "largest_force_left_eV_per_angstrom": 0.046, "dopants": {"Nb": {"effective_coordination_number": 5.15, "oxygen_bond_angstrom": 1.956, "share_of_its_oxygens_on_Si": 0.36, "share_of_its_oxygens_on_Hf": 0.55}, "Sc": {"effective_coordination_number": 4.42, "oxygen_bond_angstrom": 2.063, "share_of_its_oxygens_on_Si": 0.38, "share_of_its_oxygens_on_Hf": 0.48}}, "Si_O_Si_bridges": 42, "oxygens_on_one_Si": 12, "O_O_bonds": 0}, "structure_from_the_learned_potentials": {"cell_angstrom": [10.5, 10.5, 29.0], "elements": "O O Si O O O O Si O O O Si O O O Si O Si Si O O O O O O O Si O Si Si O O O Si O O Si O Si O Si O O O O Si O O Si O Si O O O O Si O O Si O O Si Si O O Si Si O Si Si O O O O Hf O O O O O O O O O Hf Hf O Hf Hf O O Hf O Hf O O O Hf O Hf Hf O O O O O O Hf Hf O O O Hf Hf O O Hf O Hf O O Hf O O O Hf O O O O Hf Hf O Hf O O O Hf O O O O Hf Hf O Sc Sc O O O O O Nb O O Nb O O Sc O O Sc O O Sc Sc", "tags": "1000100110000110010010110010011010101111100110011111001110000100111100112212111222122212111221121121212122212211121212112222122111122211211121211111111111111111111111", "positions_angstrom": [[6.348, 9.135, 10.064], [10.329, 9.98, 5.635], [3.38, 1.358, 6.338], [6.757, 5.049, 8.532], [0.767, 9.7, 10.167], [6.169, 8.656, 5.834], [4.841, 9.188, 8.017], [3.362, 8.423, 12.027], [4.572, 7.353, 17.904], [3.032, 5.545, 5.409], [8.821, 7.913, 5.71], [7.364, 7.682, 6.378], [7.902, 3.769, 6.563], [8.244, 7.506, 10.585], [3.165, 2.598, 10.673], [0.332, 0.782, 6.453], [10.494, 8.426, 7.743], [4.065, 2.137, 9.386], [10.331, 9.633, 8.832], [9.469, 2.91, 8.559], [9.594, 3.686, 11.027], [4.723, 3.605, 9.159], [5.582, 5.84, 10.566], [4.906, 0.799, 9.837], [10.488, 4.592, 6.854], [1.016, 7.548, 5.444], [10.467, 3.186, 9.797], [3.54, 8.05, 6.072], [9.413, 3.357, 6.998], [5.334, 6.191, 12.124], [2.302, 2.85, 13.436], [0.295, 0.471, 8.056], [0.701, 1.845, 10.293], [10.304, 8.426, 6.113], [5.266, 4.811, 12.973], [1.853, 0.997, 6.017], [0.868, 0.49, 11.193], [6.534, 7.198, 12.672], [3.064, 2.091, 12.213], [9.519, 3.541, 13.682], [1.532, 9.902, 16.015], [9.912, 2.078, 6.131], [6.963, 6.157, 6.074], [6.413, 3.444, 11.058], [0.924, 4.438, 9.318], [3.625, 4.202, 6.176], [1.872, 6.428, 7.575], [1.831, 8.303, 12.484], [7.688, 8.505, 9.434], [3.777, 9.016, 10.563], [5.931, 4.45, 9.817], [10.218, 0.389, 12.29], [3.558, 1.579, 7.945], [3.666, 2.724, 5.486], [4.638, 2.199, 12.8], [4.908, 9.681, 9.584], [2.332, 0.631, 11.971], [4.324, 0.111, 5.871], [2.386, 6.914, 6.091], [5.187, 4.408, 6.543], [7.48, 7.823, 7.977], [8.1, 7.084, 12.144], [4.714, 9.126, 6.415], [2.556, 3.998, 7.399], [9.191, 7.885, 13.068], [9.596, 4.509, 12.386], [5.866, 3.324, 12.612], [2.033, 0.828, 15.485], [6.7, 4.818, 6.92], [1.29, 4.928, 7.811], [8.339, 5.5, 12.219], [8.778, 9.69, 9.267], [6.306, 5.711, 23.526], [1.056, 8.465, 21.766], [2.746, 3.315, 18.272], [1.048, 5.737, 21.574], [9.86, 4.569, 19.921], [4.234, 9.187, 13.227], [4.531, 6.941, 15.18], [4.56, 8.467, 21.754], [4.559, 0.492, 21.569], [6.307, 0.461, 23.522], [1.564, 5.935, 14.953], [2.804, 5.712, 23.52], [9.809, 9.585, 22.063], [8.055, 1.748, 23.159], [8.088, 4.323, 18.047], [8.055, 6.996, 23.156], [0.999, 0.629, 19.396], [9.838, 9.933, 19.923], [1.094, 2.105, 17.977], [4.556, 1.749, 23.152], [4.555, 3.215, 21.763], [4.632, 0.808, 19.412], [6.146, 4.551, 19.77], [9.806, 8.149, 23.591], [8.211, 5.581, 14.981], [8.102, 0.494, 19.496], [6.304, 8.152, 23.578], [4.539, 5.984, 19.528], [4.556, 7.002, 23.147], [6.275, 8.701, 15.883], [6.304, 2.902, 23.587], [7.636, 10.042, 17.733], [1.052, 3.212, 21.763], [9.803, 5.708, 23.526], [8.062, 8.462, 21.766], [6.878, 0.362, 16.02], [9.801, 4.331, 22.056], [9.803, 2.9, 23.584], [2.899, 1.83, 19.67], [7.403, 6.92, 17.572], [8.101, 5.945, 19.375], [2.803, 4.333, 22.056], [9.772, 7.012, 19.276], [2.809, 8.151, 23.577], [2.916, 8.544, 18.342], [9.809, 0.459, 23.535], [9.972, 3.452, 18.136], [1.855, 6.986, 17.602], [2.804, 2.901, 23.583], [2.809, 9.584, 22.052], [8.062, 0.486, 21.578], [4.557, 5.736, 21.57], [1.302, 9.884, 17.654], [1.054, 1.748, 23.155], [2.81, 0.46, 23.52], [9.827, 3.496, 16.066], [7.297, 2.262, 16.518], [6.345, 7.129, 19.823], [6.123, 3.505, 17.918], [6.306, 4.333, 22.057], [8.052, 3.208, 21.763], [1.053, 6.998, 23.155], [1.113, 4.646, 18.007], [4.406, 2.178, 17.527], [8.053, 5.736, 21.574], [1.028, 6.102, 19.431], [6.327, 9.825, 19.961], [9.521, 1.844, 19.251], [1.052, 0.49, 21.574], [2.648, 3.717, 16.015], [6.313, 9.584, 22.052], [6.268, 8.486, 18.319], [3.913, 6.903, 12.172], [0.732, 7.145, 13.608], [0.979, 4.017, 14.588], [4.613, 9.848, 18.042], [0.46, 9.166, 15.048], [4.953, 0.362, 15.307], [2.676, 9.855, 19.895], [4.315, 4.771, 17.856], [4.54, 8.861, 15.04], [6.967, 2.991, 13.737], [8.09, 0.154, 14.597], [8.058, 3.756, 15.21], [2.824, 7.194, 19.881], [2.9, 8.914, 16.019], [2.99, 5.88, 16.34], [6.414, 1.82, 19.193], [0.44, 5.344, 12.742], [9.564, 9.827, 13.722], [2.845, 4.583, 19.932], [6.267, 4.47, 16.058], [3.537, 2.023, 15.344], [6.61, 6.438, 15.821]]}, "structure_after_r2SCAN": {"cell_angstrom": [10.5, 10.5, 29.0], "elements": "O O Si O O O O Si O O O Si O O O Si O Si Si O O O O O O O Si O Si Si O O O Si O O Si O Si O Si O O O O Si O O Si O Si O O O O Si O O Si O O Si Si O O Si Si O Si Si O O O O Hf O O O O O O O O O Hf Hf O Hf Hf O O Hf O Hf O O O Hf O Hf Hf O O O O O O Hf Hf O O O Hf Hf O O Hf O Hf O O Hf O O O Hf O O O O Hf Hf O Hf O O O Hf O O O O Hf Hf O Sc Sc O O O O O Nb O O Nb O O Sc O O Sc O O Sc Sc", "tags": "1000100110000110010010110010011010101111100110011111001110000100111100112212111222122212111221121121212122212211121212112222122111122211211121211111111111111111111111", "positions_angstrom": [[6.332, 9.174, 10.058], [10.329, 9.98, 5.635], [3.38, 1.358, 6.338], [6.757, 5.049, 8.532], [0.766, 9.706, 10.157], [6.169, 8.656, 5.834], [4.841, 9.188, 8.017], [3.273, 8.441, 11.927], [4.402, 7.474, 17.713], [3.032, 5.545, 5.409], [8.821, 7.913, 5.71], [7.364, 7.682, 6.378], [7.902, 3.769, 6.563], [8.173, 7.497, 10.55], [3.101, 2.62, 10.607], [0.332, 0.782, 6.453], [10.494, 8.426, 7.743], [4.055, 2.145, 9.375], [10.331, 9.633, 8.832], [9.469, 2.91, 8.559], [9.53, 3.72, 10.971], [4.723, 3.605, 9.159], [5.52, 5.862, 10.517], [4.892, 0.815, 9.845], [10.488, 4.592, 6.854], [1.016, 7.548, 5.444], [10.455, 3.207, 9.79], [3.54, 8.05, 6.072], [9.413, 3.357, 6.998], [5.217, 6.21, 12.063], [2.199, 2.932, 13.32], [0.295, 0.471, 8.056], [0.669, 1.864, 10.293], [10.304, 8.426, 6.113], [5.14, 4.83, 12.907], [1.853, 0.997, 6.017], [0.829, 0.503, 11.176], [6.412, 7.212, 12.636], [2.984, 2.138, 12.147], [9.399, 3.588, 13.597], [1.363, 9.993, 15.839], [9.912, 2.078, 6.131], [6.963, 6.157, 6.074], [6.386, 3.47, 11.045], [0.924, 4.447, 9.316], [3.625, 4.202, 6.176], [1.872, 6.428, 7.575], [1.75, 8.358, 12.404], [7.662, 8.53, 9.421], [3.71, 9.02, 10.466], [5.916, 4.469, 9.805], [10.15, 0.401, 12.233], [3.558, 1.579, 7.945], [3.666, 2.724, 5.486], [4.55, 2.24, 12.743], [4.888, 9.701, 9.57], [2.286, 0.66, 11.95], [4.324, 0.111, 5.871], [2.386, 6.914, 6.091], [5.187, 4.408, 6.543], [7.48, 7.823, 7.977], [7.975, 7.089, 12.102], [4.714, 9.126, 6.415], [2.556, 3.998, 7.399], [9.041, 7.918, 13.016], [9.48, 4.56, 12.311], [5.779, 3.355, 12.57], [1.843, 0.926, 15.321], [6.7, 4.818, 6.92], [1.29, 4.928, 7.811], [8.187, 5.501, 12.145], [8.775, 9.693, 9.262], [6.129, 5.854, 23.327], [0.879, 8.608, 21.566], [2.571, 3.435, 18.101], [0.87, 5.881, 21.375], [9.675, 4.713, 19.731], [4.184, 9.234, 13.068], [4.394, 7.05, 15.027], [4.382, 8.61, 21.554], [4.381, 0.635, 21.37], [6.129, 0.604, 23.322], [1.429, 6.025, 14.838], [2.626, 5.856, 23.321], [9.631, 9.728, 21.864], [7.877, 1.891, 22.959], [7.934, 4.457, 17.827], [7.878, 7.14, 22.956], [0.816, 0.74, 19.209], [9.657, 10.062, 19.724], [0.924, 2.218, 17.815], [4.379, 1.893, 22.953], [4.377, 3.359, 21.564], [4.457, 0.931, 19.217], [5.992, 4.69, 19.571], [9.628, 8.293, 23.391], [8.124, 5.684, 14.871], [7.923, 0.629, 19.308], [6.126, 8.296, 23.378], [4.371, 6.122, 19.339], [4.378, 7.145, 22.948], [6.127, 8.823, 15.719], [6.126, 3.045, 23.388], [7.462, 10.169, 17.548], [0.874, 3.356, 21.563], [9.626, 5.851, 23.327], [7.884, 8.605, 21.566], [6.703, 0.502, 15.857], [9.624, 4.475, 21.856], [9.625, 3.043, 23.384], [2.741, 1.966, 19.494], [7.242, 7.047, 17.382], [7.942, 6.084, 19.171], [2.625, 4.476, 21.856], [9.61, 7.144, 19.074], [2.632, 8.295, 23.378], [2.747, 8.67, 18.16], [9.632, 0.603, 23.336], [9.812, 3.572, 17.992], [1.704, 7.096, 17.429], [2.626, 3.044, 23.384], [2.632, 9.728, 21.853], [7.884, 0.629, 21.378], [4.38, 5.88, 21.371], [1.122, 9.984, 17.471], [0.877, 1.892, 22.956], [2.633, 0.604, 23.32], [9.72, 3.584, 15.938], [7.172, 2.373, 16.406], [6.178, 7.265, 19.63], [5.96, 3.634, 17.748], [6.128, 4.476, 21.858], [7.875, 3.352, 21.564], [0.875, 7.142, 22.955], [0.945, 4.759, 17.836], [4.244, 2.29, 17.348], [7.876, 5.879, 21.375], [0.864, 6.234, 19.236], [6.149, 9.957, 19.762], [9.345, 1.972, 19.091], [0.874, 0.633, 21.375], [2.499, 3.815, 15.869], [6.135, 9.728, 21.853], [6.102, 8.61, 18.125], [3.792, 6.91, 12.073], [0.601, 7.24, 13.528], [0.862, 4.105, 14.482], [4.441, 9.972, 17.838], [0.287, 9.221, 14.905], [4.777, 0.47, 15.147], [2.509, 9.997, 19.696], [4.15, 4.891, 17.674], [4.4, 8.973, 14.894], [6.869, 3.028, 13.694], [7.925, 0.292, 14.453], [7.954, 3.864, 15.126], [2.663, 7.34, 19.703], [2.726, 9.01, 15.828], [2.881, 5.998, 16.188], [6.239, 1.954, 19.018], [0.293, 5.436, 12.655], [9.366, 9.88, 13.619], [2.676, 4.727, 19.739], [6.123, 4.591, 15.888], [3.374, 2.107, 15.218], [6.485, 6.552, 15.624]]}, "run_times": ["melt and quench of 2 cells with the learned potential PET-MAD, 64 runs (166 atoms): 2,977 to 4,756 s each on 4 vCPUs (AMD EPYC, Intel Xeon).", "r²SCAN relaxation, 128 runs (166 atoms): 106 to 1,069 s each on 16 vCPUs (AMD EPYC, Intel Xeon).", "HSE06 single point, 4 runs (166 atoms): 467 to 502 s each on 16 vCPUs (AMD EPYC)."]}